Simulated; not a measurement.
{"formula": "Ca11Al14O32", "space_group": "C2", "property": "point defect", "of": {"defect": "interstitial Al"}, "method": {"name": "DD-RSH-CAM supercell at one k-point, with the atoms held where r²SCAN left them after a search in PBEsol, and corrected for its size", "program": "VASP 6.6.1, with our DFT code for the band gap and the permittivities, and pydefect 0.10.1 for the correction", "known_error": "This sort of defect wasn't checked systematically, but donors' levels deeper than 0.1 eV were 0.4 eV from measured ones on average, and anion vacancies' 0.2 eV."}, "notes": ["Charges from +3 to +1 were calculated, in a supercell of 57 atoms whose images lie 10.4 Å apart. There, at one mean-value k-point, away from Γ, VASP relaxed eight defect structures with PBEsol, and then, with r²SCAN, the best at each charge that the defect held. A relaxation stops, often at its first step in the second functional, once it is predicted to gain under 4 meV more in the first or 8 meV in the second, and that gain is counted. One that runs out of steps may have up to 50 meV left. The size correction (after Kumagai and Oba) uses a static permittivity of 5.8 to 6.3 by axis.", "Only its likeliest places were calculated, so a lower one may have been missed. Only the nearest neighbours are listed, so longer bonds may be left out.", "In our tests on nine oxides of Zn, Cd or main-group metals, DD-RSH-CAM's gap was always wider than the measured one, by 0.7 eV on average. So this gap may be too wide, and levels may lie nearer one edge or both than is given.", "The remaining notes are on the crystal's structure and ground state.", "The gap in r²SCAN is typically 20 to 30% too narrow, by our tests."], "caution": "Some of these results are doubtful; see the notes after them.", "structure": {"cell": {"a": 16.972, "b": 11.986, "c": 11.945, "beta": 134.74}, "sites": [["Ca", "2a", 0, 0, 0], ["Ca", "2a", 0, 0.4742, 0], ["Ca", "2b", 0, 0.7275, 0.5], ["Ca", "4c", 0.1124, 0.8637, 0.8609], ["Ca", "4c", 0.1338, 0.3558, 0.3882], ["Ca", "4c", 0.2477, 0.1111, 0.6321], ["Ca", "4c", 0.2499, 0.6098, 0.8871], ["Al", "2a", 0, 0.7359, 0], ["Al", "2b", 0, 0.9886, 0.5], ["Al", "4c", 0.017, 0.5936, 0.2498], ["Al", "4c", 0.0176, 0.1269, 0.2868], ["Al", "4c", 0.1255, 0.3592, 0.8735], ["Al", "4c", 0.2263, 0.8772, 0.2124], ["Al", "4c", 0.2325, 0.8434, 0.7496], ["Al", "4c", 0.2492, 0.6098, 0.6251], ["O", "4c", 0.0325, 0.2602, 0.7382], ["O", "4c", 0.0434, 0.4652, 0.8492], ["O", "4c", 0.0556, 0.6449, 0.1548], ["O", "4c", 0.0622, 0.0582, 0.4525], ["O", "4c", 0.0644, 0.6787, 0.748], ["O", "4c", 0.0683, 0.0458, 0.8844], ["O", "4c", 0.0948, 0.8274, 0.034], ["O", "4c", 0.1008, 0.8968, 0.6555], ["O", "4c", 0.1475, 0.5534, 0.436], ["O", "4c", 0.1497, 0.1633, 0.3613], ["O", "4c", 0.1805, 0.4235, 0.2456], ["O", "4c", 0.1918, 0.0145, 0.2232], ["O", "4c", 0.1926, 0.7106, 0.6571], ["O", "4c", 0.2148, 0.4128, 0.8607], ["O", "4c", 0.2174, 0.3052, 0.0659], ["O", "4c", 0.2189, 0.2957, 0.6302]], "relaxed_in": "r²SCAN", "starting_structure": "a calculated one from the Materials Project"}, "values": {"host_band_gap_eV": 7.38, "stable_charges": null, "transition_levels": [{"charges": "+3/+1", "above_valence_band_eV": 4.84, "below_conduction_band_eV": 2.54}, {"charges": "+1/0", "above_valence_band_eV": null, "below_conduction_band_eV": null}]}, "ground_state": {"method": "r²SCAN", "program": "our DFT code", "energy_above_hull_meV_per_atom": 14, "magnetic_order": "none"}, "notes_on_the_results": {"notes": ["VASP then ran DD-RSH-CAM on three of the defect's structures and on the perfect cell, with the atoms held. Those are the states that were stable in r²SCAN or might become so, and the hybrid hasn't tested any other charge. The valence-band top is the perfect cell's highest level, moved by r²SCAN's step from its k-point to the true top, and the gap of 7.4 eV is DD-RSH-CAM's by our DFT code. DD-RSH-CAM's share of exact exchange falls from 100% at short range to 39% at long range, which is the inverse of the crystal's electronic permittivity, and is half way between at 0.4 Å.", "The study in r²SCAN has these doubts. No charge more negative than +1 was calculated. The defect may rearrange again to take more carriers, so which of those are stable isn't known. The hybrid ran only on its structures, so a level beside a charge of 0 isn't settled here either.", "As the Fermi level rises through the gap, the defect's charge seems to go from +3 to +1, then 0. (+3/+1) lies 4.84 eV above the valence-band top and 2.54 eV below the conduction-band bottom. It takes more than one electron at once (negative U), and there the charge +2 lies 0.11 eV higher. (+1/0) isn't settled: at a charge of 0, its electron might trap itself in so polar a crystal, and no distortion that would trap it was calculated. It isn't known whether the defect can turn negative.", "Counting from the valence-band top, the study from r²SCAN's energies, in HSE06's gap of 4.9 eV, has (+3/+1) at 3.34 eV; (+1/0) not settled. That puts (+3/+1) 1.56 eV below HSE06's conduction-band bottom. Not all of that study's levels are settled.", "At a charge of +3, it has 5 O at 1.89 to 2.09 Å, and 2 O atoms have moved 1.0 to 1.2 Å towards it. At a charge of +1, it has 2 O at 1.85 to 1.99 Å."]}, "run_times": {"this_property": ["Our DFT code, r²SCAN DFPT permittivity and Born charges with their ground state (57 atoms, 16 k-points, further k-points of its own for the field's response): 50 s on 16 vCPUs (AMD EPYC).", "Our DFT code, RPA@r²SCAN dielectric matrix at one q-point with its ground state (57 atoms, 1 k-point, 3,600 empty bands, 100 eV screening cutoff): 3.3 min on 16 vCPUs (AMD EPYC).", "Our DFT code, DD-RSH-CAM single point (57 atoms, 2×2×2 k-mesh): 6.7 min on 32 vCPUs (AMD EPYC).", "Our DFT code, r²SCAN single point (57 atoms, 16 k-points): 16 s on 16 vCPUs (AMD EPYC).", "Our DFT code, HSE06 single point (57 atoms, 2×2×2 k-mesh): 3.5 min on 32 vCPUs (AMD EPYC).", "Our DFT code, r²SCAN single point with band energies (57 atoms, 3×3×3 k-mesh, bands at 4 k-points): 28 s on 16 vCPUs (AMD EPYC).", "Our DFT code, r²SCAN DFPT Γ-point phonons, permittivity and Born charges with their ground state (57 atoms, 16 k-points, further k-points of its own for the field's response): 6.4 min on 16 vCPUs (AMD EPYC).", "pydefect, finite-size charge corrections, 14 runs: 1 to 3 s each on 4 vCPUs (AMD EPYC), summing to 30 s.", "Its runs, timed or not, include those on the perfect crystal, and the semilocal search for the defect's structures."]}}